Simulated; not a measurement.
{"formula": "Ag2MgO4", "space_group": "I4_1/a", "property": "surface energy and band edges", "of": {"face": "(0 0 1)", "termination": "half a plane of Ag, with 2 O at 0.81 Å beneath it as cut"}, "method": {"name": "r²SCAN on a slab", "program": "dft"}, "notes": ["The cut leaves half of one plane on each side, and a face that ends in a whole plane can have very different values.", "The cut breaks 12.6 Ag–O (1.99 to 2.01 Å) and 12.6 Mg–O (2.52 Å) bonds per nm², for the two new faces together.", "The slab is bare and stoichiometric. A learned potential (PET-OMat) chose its cut and starting positions, from which r²SCAN relaxed it, with its middle held.", "The remaining notes are on the crystal's structure and ground state.", "In our tests on oxides and fluorides of Cu or Ag that is beyond divalent, the gap in r²SCAN was typically 45 to 65% narrower than HSE06's, which may itself be too wide."], "caution": "Some of these results are doubtful; see the notes after them.", "values": {"surface_energy_J_per_m2": null, "ionisation_energy_eV": null, "electron_affinity_eV": null}, "structure": {"origin_choice": 2, "cell": {"a": 5.626, "c": 10.077}, "sites": [["Ag", "8c", 0, 0, 0], ["Mg", "4b", 0, 0.25, 0.625], ["O", "16f", 0.1757, 0.0654, 0.8303]], "relaxed_in": "r²SCAN", "starting_structure": "a calculated one from the Alexandria database", "slab": {"atoms": 84, "thickness_A": 15.1, "surface_cell": {"a": 5.63, "b": 11.25, "gamma": 90.0}}}, "ground_state": {"method": "r²SCAN", "program": "dft", "energy_above_hull_meV_per_atom": 88, "magnetic_order": "none"}, "notes_on_the_results": {"notes": ["More than 3.5 Å below the face, neighbouring atoms move 0.5 Å against each other as the slab relaxes, so it may no longer be a piece of this crystal. So its figures are unreliable, and none is given as a value."], "on_the_method": {"known_error": "None applies, since it gives no value."}}, "run_times": {"this_property": ["The learned potential PET-OMat, first guess at the structure, which DFT may not use (14 atoms): 10 s on 4 vCPUs (AMD EPYC).", "The learned potential PET-OMat, screening and relaxations of candidate slabs, 3 runs (at most 128 atoms): from 2.6 min (1 face) to 8.9 min (12 faces) on 16 vCPUs (AMD EPYC), summing to 14 min.", "r²SCAN single point, 25 runs: from 8 s (28 atoms, 40 k-points) to 11 min (140 atoms, 54 k-points, cell with vacuum) on 16 vCPUs (AMD EPYC), summing to 85 min.", "r²SCAN single point, 3 runs: from 13 s (14 atoms, 80 k-points) to 22 s (28 atoms, 40 k-points) on 4 vCPUs (AMD EPYC), summing to 49 s.", "r²SCAN relaxation in a fixed cell, 10 runs (cell with vacuum): from 48 s (84 atoms, 6 k-points, 6 steps) to 14 min (140 atoms, 28 k-points, 10 steps) on 16 vCPUs (AMD EPYC), summing to 42 min.", "r²SCAN single point with band energies, 2 runs (112 atoms, 54 k-points, bands at 17 k-points, cell with vacuum): 7.0 to 8.1 min each on 16 vCPUs (AMD EPYC).", "r²SCAN single point with band energies, 2 runs (14 atoms, bands at 1 k-point): 7 s (4×4×4 k-mesh) and 8 s (5×5×5 k-mesh) on 4 vCPUs (AMD EPYC).", "HSE06 single point with band energies (14 atoms, 5×5×5 k-mesh, bands at 1 k-point): 27 s on 16 vCPUs (AMD EPYC).", "HSE06 single point, 2 runs (70 atoms, 8 k-points, cell with vacuum): 5.5 to 6.1 min each on 16 vCPUs (AMD EPYC).", "Together these used 45 vCPU-hours.", "These runs were for 6 cuts of its faces together."]}}